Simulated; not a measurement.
{"formula": "Ba2Rh3PdSn4", "space_group": "P-4m2", "property": "optical response and colour of a metal", "method": {"name": "r²SCAN", "program": "dft", "known_error": "In our tests on 21 metals, its reflectance near 633 nm missed the measured one by 4 percentage points in the median, but by 19 to 28 in copper, TiN and AuAl₂, and in an earlier test by 38 in VN."}, "notes": ["The spectrum is that of independent particles, without local fields or spin–orbit coupling. The free electrons' damping isn't calculated, but taken as 0.1 eV. The transitions between bands are smeared by 0.1 eV, and their lifetimes, which would smooth peaks and dips, are left out.", "A reflectance is a flat surface's at normal incidence, and the colour is that of its mirror reflection in daylight. They and ε are means over polarisations. The film is free-standing and has that mean ε, and the sunlight is AM1.5G. The sphere is far smaller than the wavelength, and a value for a range is a mean over photon energy.", "The lowest plasmon is taken as the first energy at which ε₁ rises through zero with an ε₂ under 2, or under 5 if that zero is sharp. The strongest peak of energy loss can lie far higher. Over 8 eV ε₁ often grazes zero, so the plasmon can be many eV wide, and another zero could have counted. Its energy hasn't been tested against measurement."], "structure": {"cell": {"a": 4.732, "c": 10.572}, "sites": [["Ba", "2g", 0, 0.5, 0.2437], ["Rh", "1a", 0, 0, 0], ["Rh", "2g", 0, 0.5, 0.6249], ["Pd", "1b", 0.5, 0.5, 0], ["Sn", "1c", 0.5, 0.5, 0.5], ["Sn", "1d", 0, 0, 0.5], ["Sn", "2g", 0, 0.5, 0.8801]], "relaxed_in": "r²SCAN", "starting_structure": "a calculated one from the Alexandria database"}, "values": {"unscreened_plasma_energy_of_free_electrons_eV": 3.76, "least_unscreened_plasma_energy_over_polarisations_eV": 2.04, "polarisation_of_plasmon_and_onset": "across c", "lowest_plasmon_eV": 11.28, "interband_onset_eV": null, "reflectance_percent": {"450 nm": 41, "550 nm": 50, "633 nm": 60, "650 nm": 60}, "permittivity_at_633_nm": {"ε1": -6.8, "ε2": 11}, "interband_ε2": {"0.5 eV": 70, "0.75 eV": 52, "1 eV": 32, "1.25 eV": 22, "1.5 eV": 15, "2 eV": 10, "3 eV": 6.9, "5 eV": 6.3}, "plasmonic_quality_−ε1/ε2_at_633_nm": 0.61, "colour_CIELAB": {"L*": 77, "a*": 3, "b*": 11, "C*": 12}, "sunlight_absorbed_by_an_opaque_piece_percent": 39, "daylight_through_a_10_nm_film_percent": 43, "width_of_hyperbolic_range_eV": 0.0, "absorption_of_a_small_sphere_in_water_um2_per_um3": {"400 to 700 nm": 30, "700 to 1350 nm": 6.5}, "mean_interband_ε2_from_800_to_2500_nm": 36}, "ground_state": {"method": "r²SCAN", "program": "dft", "energy_above_hull_meV_per_atom": 31, "magnetic_order": "none"}, "notes_on_the_results": {"notes": ["The free electrons' plasma energy is 3.76 eV (4.4 across c and 2.0 along c). The plasmon is given for light polarised across c, where the crystal conducts best. That polarisation's ε₁ first rises through zero at 3.66 eV, but with an ε₂ of 5.8 that is too damped to count as a plasmon. The lowest zero that is sharp, or has little loss, is the plasmon at 11.28 eV.", "Up to 8 eV, the mean ε₂ of the transitions between bands has a local peak of 7.0 at 4.7 eV. For light polarised across c, the ε₂ of the transitions between bands is already over 1 at 0.3 eV, the lowest energy that is looked at, so no onset is given. A clear window, in which it stays under 1 just above the plasmon, is looked for only where the plasmon lies under 5 eV.", "The absorption of a small sphere of it in water has no strong, clear peak between 0.5 and 5 eV. The sphere's plasmon needs ε₁ near −3.5 and a small ε₂.", "From 6.50 eV to 7.26 eV, ε₁ is negative for one polarisation and positive for another, and that is the widest of several such stretches. But to count as hyperbolic it has to be larger in size than ε₂ in both, and no such range is 0.05 eV wide. Within that stretch it comes nearest at 7.05 eV, where ε is −0.81 + 5.2i across c and 0.85 + 5.3i along c."]}, "run_times": {"this_property": ["r²SCAN single point with independent-particle optics (10 atoms, 256 k-points, 128-point k-mesh for the optics, 174 bands, k·p interpolation between the k-points): 3.2 min on 4 vCPUs (Intel Xeon)."]}}